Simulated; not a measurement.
{"formula": "MgSiS3", "space_group": "P2_1/m", "property": "spin–orbit splittings at the band edges", "method": {"name": "r²SCAN with spin–orbit coupling", "program": "dft", "known_error": "In our tests on 11 semiconductors with no atom heavier than tellurium, r²SCAN's split-off energies were typically 5% under the measured ones (in Carrier and Wei, arXiv:cond-mat/0403409), while its gaps are usually too narrow, and its spin splittings have had only one test against measurement (Sakano et al., arXiv:1205.3005)."}, "notes": ["The bands, and so the gap, were made self-consistent with spin–orbit coupling, with no atom moved.", "The crystal has an inversion, which with time reversal keeps every level twofold, so no band's spins are split.", "Coordinates of k are in the reciprocal axes of the conventional cell.", "The remaining notes are on the crystal's structure and ground state.", "The gap in r²SCAN+rVV10 is typically 20 to 30% too narrow, by our tests."], "structure": {"cell": {"a": 5.985, "b": 3.513, "c": 10.283, "beta": 96.76}, "sites": [["Mg", "2e", 0.0999, 0.25, 0.1653], ["Si", "2e", 0.3228, 0.25, 0.7377], ["S", "2e", 0.1961, 0.25, 0.9208], ["S", "2e", 0.6623, 0.25, 0.7193], ["S", "2e", 0.8382, 0.25, 0.3661]], "relaxed_in": "r²SCAN+rVV10", "starting_structure": "a calculated one from the Alexandria database"}, "values": {"r²SCAN_gap_without_the_coupling_eV": 2.42, "r²SCAN_gap_with_the_coupling_eV": 2.42, "valence_top_at": "Γ", "conduction_bottom_at": "near k = (0.46, 0, −0.58)", "valence_spin_splitting_meV": 0, "valence_spin_splitting_coefficient_α_eV_Å": 0, "conduction_spin_splitting_meV": 0, "conduction_spin_splitting_coefficient_α_eV_Å": 0}, "ground_state": {"method": "r²SCAN+rVV10", "program": "dft", "energy_above_hull_meV_per_atom": 106, "magnetic_order": "none"}, "notes_on_the_results": {"notes": ["Without the coupling, the valence edge at Γ has three levels within 166 meV. With it, the second pair of levels there lies 118 meV lower than the first, and the third 166 meV lower. The closest fit to one threefold level has a split-off energy of under 1 meV. That doesn't count as a value, since unrelated levels can fit so small an energy by chance.", "Without the coupling, the conduction edge isn't a threefold level that lies clear of the other bands, so it gets no split-off energy."]}, "run_times": {"this_property": ["r²SCAN single point, 2 runs (10 atoms): 7 s (48 k-points) and 12 s (180 k-points) on 4 vCPUs (AMD EPYC).", "r²SCAN single point with band energies (10 atoms, 48 k-points, bands at 109 k-points): 6 s on 16 vCPUs (AMD EPYC).", "r²SCAN single point with band energies, 2 runs (10 atoms, 48 k-points): 8 s (bands at 10 k-points) and 10 s (bands at 32 k-points) on 4 vCPUs (AMD EPYC).", "r²SCAN+SOC single point with band energies (10 atoms, 48 k-points, with a search for the band edges over many further k-points): 8 s on 16 vCPUs (AMD EPYC).", "Together these used 6.2 vCPU-minutes."]}}